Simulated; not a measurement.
{"formula": "Ti0.9Zr0.1S3", "space_group": "P2_1/m", "property": "random alloy", "of": {"alloy": "Ti1-xZrxS3", "x": 0.1}, "method": {"name": "r²SCAN+rVV10 on a special quasirandom cell of 120 atoms, at 0 K and without the entropy of mixing; the gap is HSE06's without spin–orbit coupling, self-consistent on one k-point, plus what a dense mesh adds in the end members, and with degenerate band edges averaged", "program": "The DFT code, and icet 4.0 for the arrangement", "known_error": "In our tests on 150 semiconductors to which it gave 1 to 4 eV, HSE06 missed the measured gap by 0.3 eV on average, and was up to about 1 eV too narrow in ionic ones."}, "notes": ["A point with no name holds a band edge of an end member, and in the alloy may lie on a valley's slope.", "In our tests two codes' mixing energies differed by up to 1.3 meV per atom, which here would be 0.06 eV in the interaction parameter.", "The cell holds only 3 Zr atoms, so it is a rough stand-in for a random alloy, above all for the bowing.", "The distances are means over each shared site's 8 nearest atoms.", "The formation energy is relative to ω-Ti (lower in r²SCAN+rVV10 than its usual form), ω-Zr (lower in r²SCAN+rVV10 than its usual form) and orthorhombic S₈.", "Coordinates of k are in the reciprocal axes of the conventional cell."], "caution": "Some of these results are doubtful; see the notes after them.", "values": {"band_gap_eV": 1.17, "band_gap_with_spin_orbit_eV": 1.17, "gap_type": null, "valence_top_at": "Γ", "conduction_bottom_at": "zone-boundary point k = (0, 0, 0.5)", "least_direct_gap_eV": 1.19, "gaps_to_the_conduction_edge_at_other_points_eV": {"near k = (0.22, 0, −0.02)": 1.42, "zone-boundary point k = (0.5, 0, −0.5)": 1.48, "zone-boundary point k = (0.5, 0, 0)": 1.57}, "bowing_at_this_x_eV": 0.13, "end_members_gaps_in_this_structure_eV": {"TiS3": 1.08, "ZrS3": 1.98}, "mixing_energy_meV_per_atom": 3.2, "interaction_parameter_eV_per_shared_site": 0.142, "formation_energy_eV_per_atom": -1.186, "density_g_per_cm3": 3.27, "volume_Å3_per_atom": 18.85, "volume_above_vegards_law_percent": 0.3, "mean_nearest_neighbour_distances_Å": {"Ti–S": 2.52, "Zr–S": 2.62}}, "structure": {"cell": {"a": 5.011, "b": 3.428, "c": 8.854, "beta": 97.39}, "sites": [[{"Ti": 0.9, "Zr": 0.1}, "2e", 0.2158, 0.25, 0.3477], ["S", "2e", 0.0285, 0.25, 0.8221], ["S", "2e", 0.6226, 0.25, 0.8254], ["S", "2e", 0.7381, 0.25, 0.4496]], "relaxed_in": "r²SCAN+rVV10", "starting_structure": "one between the relaxed TiS3 and ZrS3, both begun in the structure of TiS3, which is a measured one from the Crystallography Open Database"}, "ground_state": {"method": "r²SCAN+rVV10", "program": "dft", "energy_above_hull_meV_per_atom": 3}, "notes_on_the_results": {"notes": ["The direct and indirect gaps are too close to tell which is the smaller.", "The structure is the supercell's average, in TiS3's symmetry, and the atoms lie up to 0.16 Å from its sites. A learned potential took the relaxation's first steps, and DFT finished it."]}, "run_times": {"this_property": ["r²SCAN+rVV10 single point, 7 runs (8 atoms): from 7 s (80 k-points, light settings) to 20 s (288 k-points) on 4 vCPUs, summing to 84 s.", "r²SCAN+rVV10 relaxation, 2 runs (8 atoms, 8 steps): 15 s (60 k-points) and 19 s (126 k-points) on 4 vCPUs.", "r²SCAN+rVV10 relaxation, 3 runs: from 6 s (8 atoms, 288 k-points, 4 steps) to 1.8 min (120 atoms, 2×2×2 k-mesh, 6 steps) on 16 vCPUs (AMD EPYC), summing to 2.1 min.", "r²SCAN+rVV10 single point with band energies, 7 runs (8 atoms): from 6 s (150 k-points, bands at 22 k-points) to 16 s (150 k-points, bands at 244 k-points) on 4 vCPUs, summing to 64 s.", "r²SCAN+rVV10 single point with band energies, 2 runs: 6 s (8 atoms, 60 k-points, bands at 125 k-points) and 37 s (120 atoms, 1 k-point, bands at 5 k-points) on 16 vCPUs (AMD EPYC).", "The learned potential PET-MAD, first guess at the structure, which DFT may not use (8 atoms): 9 s on 4 vCPUs (AMD EPYC).", "The learned potential PET-MAD, relaxations of the shaken end members, with the choice of their supercell (120 atoms): 80 s on 4 vCPUs (AMD EPYC).", "HSE06 single point with band energies, 4 runs (8 atoms, bands at 5 k-points): from 17 s (120 k-points) to 22 s (15 k-points) on 16 vCPUs (AMD EPYC), summing to 80 s.", "icet and the learned potential PET-MAD, search for a special quasirandom structure, and its relaxation to start DFT from (120 atoms): 90 s on 4 vCPUs (AMD EPYC).", "r²SCAN+rVV10+SOC single point with band energies, 2 runs (8 atoms, 15 k-points, bands at 5 k-points): 12 s each on 4 vCPUs (AMD EPYC).", "HSE06 single point with unfolded bands (120 atoms, 1 k-point, bands at 5 k-points): 83 min on 16 vCPUs (AMD EPYC).", "Together these used 24 vCPU-hours.", "Its runs, timed or not, include those on its pure end members."]}}